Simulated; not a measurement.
{"material": "Pd(111) on BaO(110) (rock salt structure)", "family": "metal films on oxides and halides", "design": {"metal": "Pd(111)", "substrate": "BaO(110)"}, "interface": "Pd(111) on BaO(110) (rock salt structure)", "metal_structure": "fcc", "model": "A clean film on a clean face, at 0 K. It is strained to a common cell with at least six of its atoms to a layer, and never to a smaller one or a multiple of that, even where the two lattices match, so it usually meets the face at many different sites. The work of adhesion is the work to part them, or twice the metal's surface energy if that is less. The contact angle follows from it by the Young–Dupré equation.", "method": "r²SCAN+rVV10 with PAW at 450 eV, in the DFT code. The learned potential PET-MAD searched for the face's reconstruction and the film's placing, and DFT relaxed the lowest that it found, with the ceramic's lower half held and the film's outer layers rigid. There is no dipole correction. Each material's crystal and surface energy, and an insulator's band edges, were calculated once beforehand, and aren't among this design's timed runs.", "check_against_measurements": {"summary": "The work of adhesion was compared with published wetting, mostly read at second hand (Harding 1970, Ogino 1973, Li 1992, Gladkikh 2015, and others). Nearly all is of liquid drops, whose works were divided by 0.78, the median ratio of the liquids' measured tensions to the calculated surface energies. On 46 pairs, changes were 0.73 J/m² off, against 0.84 for predicting none, but changes of substrate alone were no better than predicting none, and Fe, Co and Ni on silica came out about 1 J/m² too low. So the least change is supported only for a change of metal. A single contact angle, fitted to all pairs, does better, at 0.60. Pairs that reacted in the laboratory were left out, though some are allowed here, such as Ti on MgO. The angle was not scored, and the height and the barrier are unchecked. Three pairs that were found later, on Y₂O₃ and BaTiO₃, were missed by 0.4 to 0.6 J/m², and leave those figures nearly as they are. Only 16 of the listed crystals were compared, so the rest are unchecked, as are films of Sb, Bi and compounds.", "properties": {"work of adhesion": {"bar": "missed, with an error in a change of 0.73 J/m² where at most 0.45 was allowed, and 73% of signs right where 80% were needed", "least_change_taken_as_resolved": "0.8 J/m²"}}, "failed": {"a work of adhesion's change between two substrates": "an error in a change of 0.68 J/m², against a bar of 0.45 and 0.60 for predicting no change"}}, "work_of_adhesion_J_per_m2": 1.43, "work_to_part_J_per_m2": 1.43, "work_to_part_before_sides_relax_J_per_m2": 1.88, "work_to_part_by_PET_MAD_J_per_m2": 1.06, "given_back_as_sides_relax_J_per_m2": {"film": 0.24, "ceramic": 0.21}, "contact_angle_degrees": 104, "metal_surface_energy_J_per_m2": 1.89, "ceramic_surface_energy_mean_of_both_faces_J_per_m2": 1.03, "first_layer_above_highest_ceramic_atom_angstrom": 2.32, "first_layer_to_nearest_ceramic_atom": {"Pd–Ba": {"least_angstrom": 2.75, "mean_angstrom": 3.17, "film_atoms": 16, "film_atoms_near_the_least": 5, "near_means_within_angstrom": 0.35}, "Pd–O": {"least_angstrom": 2.1, "mean_angstrom": 3.03, "film_atoms": 16, "film_atoms_near_the_least": 5, "near_means_within_angstrom": 0.35}}, "in_the_top_angstrom_of_a_cell_of_the_bare_face": "1 Ba and 1 O", "area_angstrom2": 107.6, "film_principal_strains": [0.0232, 0.0026], "angle_as_laid_between_film_shortest_in_plane_bond_and_face_shortest_repeat_degrees": 29.5, "k_mesh": [5, 2, 1], "electron_barrier_with_HSE06_edges_eV": 1.46, "ceramic_HSE06_gap_on_its_mesh_eV": 3.27, "barrier_range_over_the_middle_atoms_eV": 0.58, "barrier_definition": "The bulk's HSE06 conduction edge, lined up on the electrostatic potential at the slab's middle atoms, less the slab's r²SCAN+rVV10 Fermi level. The range is the span of those atoms' line-ups. That span is between single sites of a thin, relaxed slab, and isn't the mean's error. In 173 test designs the innermost atoms alone moved the mean by at most about 0.25 eV.", "bulk_HSE06_and_r2SCAN_edges_seconds_on_16_CPUs": 16, "structure_relaxed_by_PET_MAD": {"cell_angstrom": [[0.0, 5.518, 0.0], [-19.508, 0.0, 0.0], [0.0, 0.0, 27.765]], "elements": ["Ba", "Ba", "Ba", "Ba", "Ba", "O", "O", "O", "O", "O", "Ba", "Ba", "Ba", "Ba", "Ba", "O", "O", "O", "O", "O", "Ba", "Ba", "Ba", "Ba", "Ba", "O", "O", "O", "O", "O", "Ba", "Ba", "Ba", "Ba", "Ba", "O", "O", "O", "O", "O", "Ba", "Ba", "Ba", "Ba", "Ba", "O", "O", "O", "O", "O", "Pd", "Pd", "Pd", "Pd", "Pd", "Pd", "Pd", "Pd", "Pd", "Pd", "Pd", "Pd", "Pd", "Pd", "Pd", "Pd", "Pd", "Pd", "Pd", "Pd", "Pd", "Pd", "Pd", "Pd", "Pd", "Pd", "Pd", "Pd", "Pd", "Pd", "Pd", "Pd", "Pd", "Pd", "Pd", "Pd", "Pd", "Pd", "Pd", "Pd", "Pd", "Pd", "Pd", "Pd", "Pd", "Pd", "Pd", "Pd", "Pd", "Pd", "Pd", "Pd", "Pd", "Pd", "Pd", "Pd", "Pd", "Pd", "Pd", "Pd", "Pd", "Pd", "Pd", "Pd"], "positions_angstrom": [[-13.657, 2.82, 5.5], [-9.756, 2.82, 5.5], [-5.854, 2.82, 5.5], [-1.952, 2.82, 5.5], [-17.559, 2.82, 5.5], [-13.657, 5.201, 5.7], [-9.756, 5.201, 5.7], [-5.854, 5.201, 5.7], [-1.952, 5.201, 5.7], [-17.559, 5.201, 5.7], [-15.608, 0.008, 7.325], [-11.706, 0.008, 7.325], [-7.805, 0.008, 7.325], [-3.903, 0.008, 7.325], [-0.001, 0.008, 7.325], [-15.608, 2.745, 7.235], [-11.707, 2.745, 7.235], [-7.805, 2.745, 7.235], [-3.903, 2.745, 7.235], [-0.002, 2.745, 7.235], [-13.656, 2.759, 9.32], [-9.754, 2.759, 9.32], [-5.852, 2.759, 9.32], [-1.951, 2.759, 9.32], [-17.557, 2.759, 9.32], [-13.656, 0.0, 9.32], [-9.754, 0.0, 9.32], [-5.852, 0.0, 9.32], [-1.951, 0.0, 9.32], [-17.557, 0.0, 9.32], [-15.557, 0.102, 11.408], [-11.686, -0.018, 11.241], [-7.798, -0.153, 11.418], [-3.928, -0.026, 11.241], [-0.041, 0.099, 11.387], [-15.585, 2.828, 11.237], [-11.706, 2.745, 11.155], [-7.799, 2.646, 11.233], [-3.905, 2.741, 11.153], [-0.013, 2.827, 11.224], [-13.603, 2.925, 13.06], [-9.774, 2.525, 13.023], [-5.826, 2.514, 13.04], [-1.99, 2.914, 13.042], [-17.557, 2.918, 13.043], [-13.458, 5.78, 13.182], [-9.818, 5.164, 13.116], [-5.792, 5.154, 13.153], [-2.152, 5.766, 13.15], [-17.565, 5.732, 13.124], [-19.943, 7.308, 15.587], [-37.051, 5.894, 15.189], [-24.838, 7.52, 15.735], [-22.291, 5.935, 15.13], [-19.948, 10.083, 15.534], [-37.057, 8.696, 15.771], [-29.734, 7.625, 15.714], [-27.297, 6.237, 15.533], [-24.868, 10.386, 15.174], [-22.428, 8.746, 15.682], [-34.66, 7.341, 15.581], [-32.29, 6.013, 15.155], [-29.704, 10.475, 15.146], [-27.288, 9.008, 15.577], [-34.657, 10.102, 15.543], [-32.147, 8.847, 15.711], [-20.84, 8.78, 17.829], [-37.957, 7.359, 17.842], [-25.747, 8.874, 17.82], [-23.273, 7.422, 17.849], [-20.938, 5.997, 17.748], [-37.959, 10.186, 17.798], [-30.613, 8.848, 17.874], [-28.149, 7.482, 17.837], [-25.772, 6.055, 17.791], [-23.388, 10.243, 17.643], [-35.447, 8.78, 17.854], [-33.051, 7.401, 17.787], [-30.708, 6.022, 17.612], [-28.265, 10.262, 17.745], [-35.572, 6.016, 17.748], [-33.093, 10.219, 17.8], [-21.722, 10.188, 20.018], [-19.284, 8.808, 20.018], [-26.599, 10.188, 20.018], [-24.161, 8.808, 20.018], [-21.722, 7.429, 20.018], [-19.284, 6.05, 20.018], [-31.476, 10.188, 20.018], [-29.038, 8.808, 20.018], [-26.599, 7.429, 20.018], [-24.161, 6.05, 20.018], [-36.353, 10.188, 20.018], [-33.915, 8.808, 20.018], [-31.476, 7.429, 20.018], [-29.038, 6.05, 20.018], [-36.353, 7.429, 20.018], [-33.915, 6.05, 20.018], [-20.096, 7.429, 22.265], [-37.166, 6.05, 22.265], [-24.974, 7.429, 22.265], [-22.535, 6.05, 22.265], [-20.096, 10.188, 22.265], [-37.166, 8.808, 22.265], [-29.85, 7.429, 22.265], [-27.412, 6.05, 22.265], [-24.974, 10.188, 22.265], [-22.535, 8.808, 22.265], [-34.728, 7.429, 22.265], [-32.289, 6.05, 22.265], [-29.85, 10.188, 22.265], [-27.412, 8.808, 22.265], [-34.728, 10.188, 22.265], [-32.289, 8.808, 22.265]]}, "structure_relaxed_by_DFT": {"cell_angstrom": [[0.0, 5.518, 0.0], [-19.508, 0.0, 0.0], [0.0, 0.0, 27.765]], "elements": ["Ba", "Ba", "Ba", "Ba", "Ba", "O", "O", "O", "O", "O", "Ba", "Ba", "Ba", "Ba", "Ba", "O", "O", "O", "O", "O", "Ba", "Ba", "Ba", "Ba", "Ba", "O", "O", "O", "O", "O", "Ba", "Ba", "Ba", "Ba", "Ba", "O", "O", "O", "O", "O", "Ba", "Ba", "Ba", "Ba", "Ba", "O", "O", "O", "O", "O", "Pd", "Pd", "Pd", "Pd", "Pd", "Pd", "Pd", "Pd", "Pd", "Pd", "Pd", "Pd", "Pd", "Pd", "Pd", "Pd", "Pd", "Pd", "Pd", "Pd", "Pd", "Pd", "Pd", "Pd", "Pd", "Pd", "Pd", "Pd", "Pd", "Pd", "Pd", "Pd", "Pd", "Pd", "Pd", "Pd", "Pd", "Pd", "Pd", "Pd", "Pd", "Pd", "Pd", "Pd", "Pd", "Pd", "Pd", "Pd", "Pd", "Pd", "Pd", "Pd", "Pd", "Pd", "Pd", "Pd", "Pd", "Pd", "Pd", "Pd", "Pd", "Pd", "Pd", "Pd"], "positions_angstrom": [[-13.657, 2.82, 5.5], [-9.756, 2.82, 5.5], [-5.854, 2.82, 5.5], [-1.952, 2.82, 5.5], [-17.559, 2.82, 5.5], [-13.657, 5.201, 5.7], [-9.756, 5.201, 5.7], [-5.854, 5.201, 5.7], [-1.952, 5.201, 5.7], [-17.559, 5.201, 5.7], [-15.608, 0.008, 7.325], [-11.706, 0.008, 7.325], [-7.805, 0.008, 7.325], [-3.903, 0.008, 7.325], [-0.001, 0.008, 7.325], [-15.608, 2.745, 7.235], [-11.707, 2.745, 7.235], [-7.805, 2.745, 7.235], [-3.903, 2.745, 7.235], [-0.002, 2.745, 7.235], [-13.656, 2.759, 9.32], [-9.754, 2.759, 9.32], [-5.852, 2.759, 9.32], [-1.951, 2.759, 9.32], [-17.557, 2.759, 9.32], [-13.656, 0.0, 9.32], [-9.754, 0.0, 9.32], [-5.852, 0.0, 9.32], [-1.951, 0.0, 9.32], [-17.557, 0.0, 9.32], [-15.57, 0.086, 11.328], [-11.685, -0.03, 11.25], [-7.801, -0.15, 11.346], [-3.926, -0.029, 11.254], [-0.032, 0.084, 11.32], [-15.591, 2.834, 11.243], [-11.706, 2.735, 11.19], [-7.798, 2.63, 11.244], [-3.895, 2.741, 11.196], [-0.006, 2.834, 11.238], [-13.622, 2.91, 13.024], [-9.765, 2.502, 13.001], [-5.829, 2.508, 13.009], [-1.961, 2.911, 13.024], [-17.551, 2.916, 13.012], [-13.457, 5.784, 13.166], [-9.817, 5.115, 13.118], [-5.807, 5.124, 13.137], [-2.157, 5.783, 13.159], [-17.565, 5.74, 13.092], [-19.973, 7.351, 15.592], [-37.073, 5.93, 15.193], [-24.892, 7.485, 15.714], [-22.329, 5.965, 15.155], [-19.977, 10.119, 15.536], [-37.09, 8.742, 15.742], [-29.795, 7.526, 15.694], [-27.323, 6.162, 15.523], [-24.904, 10.348, 15.192], [-22.507, 8.778, 15.653], [-34.689, 7.372, 15.581], [-32.295, 6.006, 15.169], [-29.713, 10.378, 15.17], [-27.333, 8.919, 15.584], [-34.672, 10.128, 15.53], [-32.174, 8.831, 15.675], [-20.85, 8.787, 17.789], [-37.936, 7.368, 17.8], [-25.735, 8.876, 17.782], [-23.266, 7.409, 17.799], [-20.921, 6.006, 17.743], [-37.953, 10.2, 17.776], [-30.594, 8.859, 17.816], [-28.158, 7.476, 17.802], [-25.774, 6.052, 17.774], [-23.371, 10.25, 17.643], [-35.456, 8.792, 17.821], [-33.049, 7.407, 17.759], [-30.703, 6.02, 17.638], [-28.246, 10.258, 17.737], [-35.555, 6.021, 17.738], [-33.086, 10.22, 17.764], [-21.713, 10.193, 19.977], [-19.274, 8.814, 19.977], [-26.59, 10.193, 19.977], [-24.151, 8.814, 19.977], [-21.713, 7.434, 19.977], [-19.274, 6.055, 19.977], [-31.467, 10.193, 19.977], [-29.028, 8.814, 19.977], [-26.59, 7.434, 19.977], [-24.151, 6.055, 19.977], [-36.344, 10.193, 19.977], [-33.905, 8.814, 19.977], [-31.467, 7.434, 19.977], [-29.028, 6.055, 19.977], [-36.344, 7.434, 19.977], [-33.905, 6.055, 19.977], [-20.087, 7.434, 22.224], [-37.156, 6.055, 22.224], [-24.964, 7.434, 22.224], [-22.525, 6.055, 22.224], [-20.087, 10.193, 22.224], [-37.156, 8.814, 22.224], [-29.841, 7.434, 22.224], [-27.402, 6.055, 22.224], [-24.964, 10.193, 22.224], [-22.525, 8.814, 22.224], [-34.718, 7.434, 22.224], [-32.279, 6.055, 22.224], [-29.841, 10.193, 22.224], [-27.402, 8.814, 22.224], [-34.718, 10.193, 22.224], [-32.279, 8.814, 22.224]]}, "run_times": ["search of a film's placings with PET-MAD (114 atoms): 54 s on 16 vCPUs (Intel Xeon).", "r²SCAN+rVV10 relaxation of a slab, 5 runs (50 to 114 atoms): 50 to 1,438 s each on 16 vCPUs (AMD EPYC, Intel Xeon).", "r²SCAN+rVV10 levels of a slab (114 atoms): 236 s on 16 vCPUs (Intel Xeon)."]}